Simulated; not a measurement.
{"formula": "Ca8Sb4H2O", "space_group": "I4/mmm", "property": "Mössbauer parameters", "of": {"nucleus": "121Sb"}, "method": {"name": "r²SCAN", "program": "dft", "known_error": "In our tests its isomer shifts missed 16 measured ones by 0.5 mm/s on average, and its quadrupole couplings missed 83 measured ones of various elements, three of them Sb's, by 10% in the median."}, "notes": ["The parameters are for atoms at rest. Velocities are for the γ ray of 37.13 keV. The coupling is eQVzz, for the ground level's tabulated quadrupole moment Q of −543 mb (Stone, IAEA, INDC(NDS)-0833, 2021). A site's number counts its element's sites in the structure's order.", "The isomer shift is against InSb, from the density at the nucleus by a straight line that is fitted to the measured shifts of 16 sites. In our tests that line put InSb itself at +0.47 mm/s, and not at zero. How well it ranks similar crystals hasn't been tested.", "Spin–orbit coupling is left out, which can move the gradients at and beside Sb. In our tests it moved some heavy elements' by next to nothing, and Bi's in Bi₂Se₃ by over half.", "The remaining notes are on the crystal's structure and ground state.", "With spin–orbit coupling a gap in r²SCAN is usually too narrow, so it needn't be nearer the real one than the gap without."], "caution": "The crystal's structure or ground state is in some doubt; see the notes after the results.", "structure": {"cell": {"a": 4.64, "c": 33.672}, "sites": [["Ca", "4c", 0, 0.5, 0], ["Ca", "4d", 0, 0.5, 0.25], ["Ca", "4e", 0, 0, 0.0818], ["Ca", "4e", 0, 0, 0.339], ["Sb", "4e", 0, 0, 0.1785], ["Sb", "4e", 0, 0, 0.4325], ["O", "2a", 0, 0, 0], ["H", "4e", 0, 0, 0.2716]], "relaxed_in": "r²SCAN", "starting_structure": "a calculated one, made by putting other elements into a structure from the Materials Project or the Crystallography Open Database and relaxing it with the learned potential PET-OMat"}, "values": {"sites": {"Sb1": {"isomer_shift_mm_per_s": 1.64, "quadrupole_coupling_mm_per_s": 0.06, "Vzz_1e21_V_per_m2": -0.128, "asymmetry": 0, "Vzz_axis": "along c (along its bonds to Ca and H)"}, "Sb2": {"isomer_shift_mm_per_s": 1.83, "quadrupole_coupling_mm_per_s": 0.93, "Vzz_1e21_V_per_m2": -2.12, "asymmetry": 0, "Vzz_axis": "along c (towards a neighbouring Ca)"}}, "mean_isomer_shift_mm_per_s": 1.73}, "ground_state": {"method": "r²SCAN", "program": "dft", "energy_above_hull_meV_per_atom": 14, "magnetic_order": "none"}, "notes_on_the_results": {"notes": ["By Löwdin's projections, Sb1's valence shell holds 1.57 s and 4.26 p electrons, of which the p orbital along the axis of Vzz holds 1.42 electrons, and the two across it 1.42 each on average; Sb2's valence shell holds 1.55 s and 4.30 p electrons, of which the p orbital along the axis of Vzz holds 1.44 electrons, and the two across it 1.43 each on average. These counts move charge from anions to cations, so they compare only between sites with like neighbours, and to about 0.03 electron. In our tests an imbalance of under 0.2 electron followed the gradient poorly. In a few test crystals an s electron was worth about −19 mm/s of shift, and a p electron +1.", "The remaining notes are on the crystal's structure and ground state.", "Without spin–orbit coupling, a narrow gap in r²SCAN of a compound of Sb, Te, Hg or Tl can be too wide as well as too narrow."]}, "run_times": {"this_property": ["r²SCAN single point with electric field gradients (15 atoms, 128 k-points): 23 s on 4 vCPUs (Intel Xeon).", "r²SCAN single point (15 atoms, 128 k-points): 34 s on 4 vCPUs (Intel Xeon).", "Together these used 3.8 vCPU-minutes."]}}